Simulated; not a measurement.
{"formula": "Rb2Sc2NpSe6", "space_group": "C2/m", "property": "magnetic ground state among collinear orders", "method": {"name": "r²SCAN+rVV10", "program": "dft", "known_error": "On compounds of Ce, Yb and the actinides in our tests, it told rightly whether a magnet has a net moment or is an antiferromagnet in 29 of 41, and gave moments to 30 of 43 that have no magnetic order."}, "notes": ["The moments are spins alone, and a site's is that within a sphere whose radius is about 0.4 of its atom's shortest bond.", "A label such as Se1 counts that element's sites, in the structure's order.", "The values with spin–orbit coupling rest on a further run, with no atom moved and the spins started along c. All the others leave it out. A small change in an actinide's spin doesn't show that the coupling matters little.", "A partly filled 5f shell has several states in r²SCAN, and a calculation can end in one that is up to 0.1 eV per atom above the lowest, with another gap and another ranking of the magnetic orders.", "The moments on neptunium are the spins alone, without the orbital moment, which opposes the spin and is usually as large or larger. The real moments on neptunium, and their order, may be quite different, or they may vanish.", "r²SCAN puts the filled 5f levels of neptunium too high and the empty ones too low, so the real gap may be much wider than r²SCAN's.", "With spin–orbit coupling a gap in r²SCAN+rVV10 is usually too narrow, so it needn't be nearer the real one than the gap without."], "caution": "Some of these results are doubtful; see the notes after them.", "values": {"magnetic_order": "antiferromagnetic", "kind_of_order_is_decided_in_this_method": true, "net_moment_μB_per_formula_unit": 0.0, "site_moments_μB": {"Np": [3.04, -3.04], "Se1": [0.03, -0.03], "Se2": [0.03, -0.03]}, "with_spin_orbit": {"sizes_of_spin_moments_μB": {"Np": 2.87}}, "without_it_on_the_same_k_points": {"sizes_of_spin_moments_μB": {"Np": 3.04}}, "list_of_orders": [{"order": "the ground state's order (spins opposed in all of the Np–Np pairs at 6.90 Å, half at 6.93 Å and none at 8.37 Å)", "energy_meV_per_magnetic_atom": -2.1}, {"order": "spins opposed in all of the Np–Np pairs at 6.90 Å, half at 6.93 Å and all at 8.37 Å", "energy_meV_per_magnetic_atom": -2.0}, {"order": "spins opposed in none of the Np–Np pairs at 6.90 Å, all at 6.93 Å and all at 8.37 Å", "energy_meV_per_magnetic_atom": -1.8}, {"order": "spins opposed in none of the Np–Np pairs at 6.90 Å, all at 6.93 Å and none at 8.37 Å", "energy_meV_per_magnetic_atom": -1.8}, {"order": "parallel spins", "energy_meV_per_magnetic_atom": 0}]}, "structure": {"cell": {"a": 6.9, "b": 12.013, "c": 8.367, "beta": 105.84}, "sites": [["Rb", "4g", 0, 0.1651, 0], ["Sc", "4h", 0, 0.333, 0.5], ["Np", "2c", 0, 0, 0.5], ["Se", "4i", 0.2822, 0, 0.3112], ["Se", "8j", 0.2339, 0.1709, 0.6883]], "relaxed_in": "r²SCAN+rVV10", "starting_structure": "a calculated one from the Alexandria database"}, "ground_state": {"method": "r²SCAN+rVV10", "program": "dft", "energy_above_hull_meV_per_atom": 0}, "notes_on_the_results": {"notes": ["By their coarse meshes of k-points, the list's energies can be several meV off.", "Spins are opposed in all of the Np–Np pairs at 6.90 Å and in half at 6.93 Å. The spins form alternating (110) layers, 5.8 Å apart. With its spins parallel, the net moment is 3.00 μB per formula unit, which counts the spin outside the spheres too.", "This is the lowest state found from six collinear starts. The list's distances and energies, per Np, are from rougher runs with fewer k-points, on the structure relaxed from parallel spins. With the full k-points, and relaxed only where that promised a gain, this state lies 1.3 meV per Np below parallel spins. Relaxing this order promised next to no gain, so its structure is the one to which the parallel start relaxed. The list leaves out further states, from −0.1 up.", "The ground state's band edges weren't searched for again with spin–orbit coupling, so its gap with that may be too wide."]}}